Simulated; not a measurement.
{"formula": "Ag3MnO4", "space_group": "C2/c", "property": "effective masses", "method": {"name": "r²SCAN+U without spin–orbit coupling or phonons, as the bare bands' conductivity masses, averaged over each edge's carriers at 300 K", "program": "The DFT code and BoltzTraP2 26.3.1", "known_error": "We have no test on magnets, whose masses depend strongly on the functional and the U."}, "notes": ["A carrier's mass is the harmonic mean over directions.", "The distance to the next band is the least at one k-point, among the states within 0.1 eV of the edge.", "A density-of-states mass is that of one band with both spins which would hold as many carriers.", "The moments are held in their order, which a real crystal may have lost at 300 K. Another order, even of nearly the same energy, can halve or double a heavy mass.", "These masses can depend strongly on the U, and with the same U two codes differed by a quarter in one of our tests. Real carriers in such a crystal may hop as small polarons, which are left out.", "Coordinates of k are in the reciprocal axes of the conventional cell.", "The remaining notes are on the crystal's structure and ground state.", "In our tests on oxides, the gap in r²SCAN with a U missed measured ones by 0.5 eV on average, and was about as often too wide as too narrow.", "r²SCAN+U can choose the wrong magnetic order, or give one to a crystal that really has none."], "caution": "Some of these results are doubtful; see the notes after them.", "values": {"electron_mass_mₑ": 1.8, "electron_masses_by_direction_mₑ": {"at 7° from the normal to the ab plane": 1.4, "along b": 1.9, "at 7° from a": 2.5}, "electron_density_of_states_mass_mₑ": 1.8, "effective_density_of_conduction_states_at_300_K_per_cm3": 6.1e+19, "conduction_bottom_at": "near k = (0.1, 0, 0.38)", "distance_to_the_next_conduction_band_of_its_spin_eV": 0.0, "distance_to_the_conduction_bottom_of_the_other_spin_eV": 0.48, "hole_mass_mₑ": 1.5, "hole_masses_by_direction_mₑ": {"at 10° from c": 0.98, "along b": 1.2, "at 10° from the normal to the bc plane": 5.6}, "hole_density_of_states_mass_mₑ": 2.2, "effective_density_of_valence_states_at_300_K_per_cm3": 8.1e+19, "valence_top_at": "near k = (0.02, 0.37, 0.02)", "distance_to_the_next_valence_band_of_its_spin_eV": 0.24, "distance_to_the_valence_top_of_the_other_spin_eV": 0.32}, "structure": {"cell": {"a": 10.216, "b": 4.908, "c": 10.24, "beta": 117.31}, "sites": [["Ag", "4a", 0, 0, 0], ["Ag", "8f", 0.2339, 0.451, 0.0924], ["Mn", "4e", 0, 0.5231, 0.25], ["O", "8f", 0.0889, 0.3128, 0.399], ["O", "8f", 0.1236, 0.2866, 0.72]], "relaxed_in": "r²SCAN+U (U = 1.7 eV on Mn)", "starting_structure": "a guess, made by putting other elements into another crystal's structure, and relaxing or resizing it with learned potentials"}, "ground_state": {"method": "r²SCAN+U", "program": "dft", "energy_above_hull_meV_per_atom": 128, "magnetic_order": "ferromagnetic", "kind_of_order_is_decided_in_this_method": false}, "notes_on_the_results": {"notes": ["HSE06 puts the valence top at zone-boundary point k = (0.5, 0.5, 0), so the holes' masses may differ from these.", "The gap of these bands, 0.37 eV, is well under HSE06's, 1.48, but HSE06 can overstate the gaps of such compounds, so either may be the nearer.", "The real crystal may be a metal, without these band edges.", "The remaining notes are on the crystal's structure and ground state.", "The magnetic order is undecided, since the lowest states are too close to rank with confidence.", "The gap depends on the order: in r²SCAN+U and on the same k-points, another state, with opposed spins and no net moment, has a gap that is 0.36 eV wider."]}, "run_times": {"this_property": ["r²SCAN+U single point with band energies, 7 runs (16 atoms, 192 k-points, spin-polarised): from 15 s (bands at 2 k-points) to 61 s (bands at 320 k-points) on 16 vCPUs (AMD EPYC), summing to 4.1 min.", "BoltzTraP2, band interpolation and Boltzmann transport (16 atoms, 7 bands, 624 irreducible k-points): 42 s on 4 vCPUs (AMD EPYC).", "Together these used 69 vCPU-minutes."]}}